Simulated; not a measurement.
{"formula": "Ca3Pd2Cu7", "space_group": "R-3m", "property": "Bader charges", "method": {"name": "r²SCAN, with Bader's analysis of the density", "program": "our DFT code", "known_error": "In our tests on over 100 crystals, our DFT code's and VASP's mean charges of an element differed by 0.01 e in the median, and by about 0.3 e at most, in perchlorates, where our DFT code's match a calculation with all the electrons."}, "notes": ["Sites are numbered by element in the order of the structure's list, and are given only where an element's atoms differ by 0.05 e or more.", "A Bader charge is not an oxidation state: in a salt it's usually smaller, and in an alloy it also counts how the atoms share the space.", "Our own script averages the atoms' charges, and gives any maximum of the density on a bond between two like atoms of a non-metal or metalloid to those atoms.", "Electrons between the atoms, as in an electride, count as an atom's unless the density has a maximum there."], "structure": {"cell": {"a": 5.144, "c": 25.578}, "sites": [["Ca", "3a", 0, 0, 0], ["Ca", "6c", 0, 0, 0.1403], ["Pd", "6c", 0, 0, 0.3323], ["Cu", "3b", 0, 0, 0.5], ["Cu", "18h", 0.166, 0.834, 0.4172]], "relaxed_in": "r²SCAN", "starting_structure": "a calculated one from the Alexandria database"}, "values": {"mean_charges_e": {"Ca": 1.33, "Pd": -0.61, "Cu": -0.4}, "charges_of_unlike_sites_e": {"Ca1": 1.4, "Ca2": 1.3, "Cu1": -0.59, "Cu2": -0.36}, "mean_basin_volumes_Å3": {"Ca": 13.4, "Pd": 19.1, "Cu": 16.7}}, "ground_state": {"method": "r²SCAN", "program": "our DFT code", "energy_above_hull_meV_per_atom": 64, "magnetic_order": "none"}, "run_times": {"this_property": ["Our DFT code, r²SCAN single point with Bader charges (12 atoms, 500 k-points): 22 s on 4 vCPUs (AMD EPYC)."]}}